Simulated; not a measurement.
{"material": "BaZr₀.₇₅Hf₀.₂₅O₃/Ba₀.₅Pb₀.₅ZrO₃ on Ba₀.₅Pb₀.₅SnO₃(001)", "family": "junctions of perovskite oxides", "design": {"substrate": "Ba0.5Pb0.5SnO3", "face": "001", "first": "BaZr0.75Hf0.25O3", "second": "Ba0.5Pb0.5ZrO3"}, "junction": "BaZr₀.₇₅Hf₀.₂₅O₃/Ba₀.₅Pb₀.₅ZrO₃ on Ba₀.₅Pb₀.₅SnO₃(001)", "structure": "perovskite", "substrate": "Ba₀.₅Pb₀.₅SnO₃", "face": "(001)", "method": {"program": "dft", "version": "0.2.0 for most permittivities and relaxations of superlattices", "settings": "PAW at 520 eV. Each layer is relaxed in r²SCAN as a strained bulk crystal. Its band edges are those of a dielectric-dependent hybrid, which is PBE0 with its share of exact exchange set once to the inverse of the layer's electronic permittivity in r²SCAN. r²SCAN adds the shifts from a finer k-mesh and from spin–orbit coupling. The potentials at the atoms of an r²SCAN superlattice line up the two layers, whose middles are held while the interfaces relax, and the barriers are the mean of its two interfaces'."}, "check_against_measurements": {"summary": "The barrier for holes was compared with five measured junctions (Schafranek et al., 2011; Treske et al., 2015; Baniecki et al., 2017; Kim et al., 2019; Hoffmann et al., 2026), which are too few for a verdict. Two of the five are photoemission values that their authors think 0.3 and 0.4 eV too small, and two more junctions were left out since laboratories disagree. Its mean error was 0.58 eV in a value, more than the measured values' mean size of 0.34 eV, and 0.43 eV in a change between two junctions, which beats predicting no change (0.73 eV) only through one of the five. Two barriers calculated as 1.1 eV were measured as 0.16 and 0.30 eV, and one calculated as −0.54 eV as 0.15 eV. HSE06, which hadn't been chosen beforehand, did better on the same five, with 0.37 eV in a value and 0.16 eV in a change. The barrier for electrons did worse than predicting no change, with a mean error of 1.2 eV on six junctions, whose values were derived from valence offsets and gaps, or from tunnelling fits that their authors call underestimates (Kim et al., 2017 and 2019; Cho et al., 2021). Alloys and the gaps are unchecked.", "properties": {"barrier for holes": {"bar": "missed, with too few cases, an error in a change of 0.43 eV, against a bar of 0.35 and 0.73 for predicting no change, and an error in a value of 0.58 eV, against a bar of 0.17", "least_change_taken_as_resolved": "0.75 eV"}}, "failed": {"barrier for electrons": "an error in a change of 0.83 eV, against a bar of 0.13 and 0.27 for predicting no change"}}, "warnings": "An alloy is one small ordered cell, the interfaces are undoped, and the atoms don't vibrate. Whether a layer could be grown, or would relax its strain, separate or take another structure, is untested. Each bulk layer keeps a centre of inversion, so a ferroelectric is calculated unpolarised. The superlattice's free planes can polarise. In five junctions with a titanate, barring their moves in the plane changed the r²SCAN line-up by up to 0.05 eV. Relaxed in the DFT code's r²SCAN, eleven alloys' lattice constants lay from 0.1% below to 0.8% above the interpolated ones, so an alloy's strains can be out by that much. Two B cations in equal amounts are in rock-salt order, whose gap may be far from a random alloy's. The layers share an AO plane at one interface and a BO₂ plane at the other, and the barriers are the mean of the two. Those planes leave no charge even where the cations' valences differ, so any electron gas is left out.", "definitions": "The barrier for electrons is the second layer's conduction edge less the first's, and that for holes is the first's valence edge less the second's. Of the four methods, the last is the result, and the only one that the check against measurements speaks of. The substrate only sets the lattice in the plane. Strain is positive under tension, against a lattice that in an alloy is interpolated linearly between calculated ones.", "barriers_from_the_first_layer_into_the_second_eV": {"r²SCAN": {"electrons": -0.047, "holes": -0.54}, "HSE06": {"electrons": -0.029, "holes": -0.807}, "dielectric-dependent hybrid": {"electrons": -0.131, "holes": -0.939}, "that hybrid with spin–orbit coupling": {"electrons": -0.219, "holes": -0.943}}, "calculated_alignment": "straddling (type I)", "layers": [{"material": "BaZr₀.₇₅Hf₀.₂₅O₃", "is_an_ordered_model_of_an_alloy": true, "strains_along_the_cell_vectors_in_the_plane_percent": [-2.29, -2.29], "principal_strains_in_the_plane_percent": [-2.29, -2.29], "strain_along_the_growth_percent": 1.51, "mean_bonds_A": {"Zr–O": 2.09, "Hf–O": 2.076}, "mean_B_O_B_angles_degrees": {"in the plane": 166.9, "across the plane": 180.0}, "electronic_permittivity_r2scan": 4.47, "share_of_exact_exchange": 0.224, "orbitals_of_the_edges_r2scan": {"valence": {"O 2p": 0.988}, "conduction": {"O 2p": 0.011, "Zr 4d": 0.804, "Hf 5d": 0.185}}, "gap_eV": {"r²SCAN": 3.916, "HSE06": 4.901, "dielectric-dependent hybrid": 5.416, "that hybrid with spin–orbit coupling": 5.38}, "structure_before_relaxing_A": {"symbols": ["O", "O", "O", "O", "O", "O", "O", "O", "O", "O", "O", "O", "Zr", "Zr", "Zr", "Hf", "Ba", "Ba", "Ba", "Ba"], "cell": [[5.801, 0.0, 0.0], [0.0, 5.801, 0.0], [0.0, 0.0, 8.513555]], "positions": [[1.305225, 1.595275, -0.212844], [4.205725, 1.305225, 0.212844], [1.595275, 4.495775, -0.212844], [4.495775, 4.205725, 0.212844], [0.290044, 0.0, 2.128389], [2.610456, 2.9005, 2.128389], [1.305225, 1.595275, 4.469621], [4.205725, 1.305225, 4.043934], [1.595275, 4.495775, 4.469621], [4.495775, 4.205725, 4.043934], [-0.290044, 0.0, 6.385166], [3.190544, 2.9005, 6.385166], [0.0, 0.0, 0.0], [2.9005, 2.9005, 0.0], [0.0, 0.0, 4.256777], [2.9005, 2.9005, 4.256777], [2.9005, 0.0, 2.128389], [0.0, 2.9005, 2.128389], [2.9005, 0.0, 6.385166], [0.0, 2.9005, 6.385166]]}, "structure_after_relaxing_A": {"symbols": ["O", "O", "O", "O", "O", "O", "O", "O", "O", "O", "O", "O", "Zr", "Zr", "Zr", "Hf", "Ba", "Ba", "Ba", "Ba"], "cell": [[5.801, 0.0, 0.0], [0.0, 5.801, 0.0], [-4.1e-05, 0.000156, 8.522363]], "positions": [[1.266438, 1.635251, 8.522677], [4.165909, 1.266483, -0.000281], [1.635051, 4.534673, 8.522644], [4.534521, 4.165905, -0.000314], [-0.000399, 2.4e-05, 2.130864], [2.900864, 2.900561, 2.141643], [1.603019, 1.307463, 4.260863], [4.493595, 1.603116, 4.261453], [1.307364, 4.19804, 4.26091], [4.197941, 4.493694, 4.2615], [5.801359, 0.000132, 6.391499], [2.900095, 2.900595, 6.38072], [-0.0, -0.0, 0.0], [2.9005, 2.9005, 0.0], [-2e-05, 7.8e-05, 4.261181], [2.90048, 2.900578, 4.261181], [2.900491, 5.5e-05, 2.13923], [-5e-06, 2.900539, 2.139219], [2.900469, 0.000102, 6.383133], [-3.6e-05, 2.900617, 6.383144]]}}, {"material": "Ba₀.₅Pb₀.₅ZrO₃", "is_an_ordered_model_of_an_alloy": true, "strains_along_the_cell_vectors_in_the_plane_percent": [-1.61, -1.61], "principal_strains_in_the_plane_percent": [-1.61, -1.61], "strain_along_the_growth_percent": 1.72, "mean_bonds_A": {"Zr–O": 2.098}, "mean_B_O_B_angles_degrees": {"in the plane": 161.9, "across the plane": 164.7}, "electronic_permittivity_r2scan": 5.15, "share_of_exact_exchange": 0.194, "orbitals_of_the_edges_r2scan": {"valence": {"O 2p": 0.776, "Pb 6s": 0.216}, "conduction": {"O 2p": 0.017, "Zr 4d": 0.943, "Pb 6p": 0.035}}, "gap_eV": {"r²SCAN": 3.329, "HSE06": 4.064, "dielectric-dependent hybrid": 4.346, "that hybrid with spin–orbit coupling": 4.218}, "structure_before_relaxing_A": {"symbols": ["O", "O", "O", "O", "O", "O", "O", "O", "O", "O", "O", "O", "Zr", "Zr", "Zr", "Zr", "Ba", "Pb", "Ba", "Pb"], "cell": [[5.801, 0.0, 0.0], [0.0, 5.801, 0.0], [0.0, 0.0, 8.420672]], "positions": [[1.305225, 1.595275, -0.210497], [4.205725, 1.305225, 0.210497], [1.595275, 4.495775, -0.210497], [4.495775, 4.205725, 0.210497], [0.290078, 0.0, 2.105168], [2.610422, 2.9005, 2.105168], [1.305225, 1.595275, 4.420833], [4.205725, 1.305225, 3.999839], [1.595275, 4.495775, 4.420833], [4.495775, 4.205725, 3.999839], [-0.290078, 0.0, 6.315504], [3.190578, 2.9005, 6.315504], [0.0, 0.0, 0.0], [2.9005, 2.9005, 0.0], [0.0, 0.0, 4.210336], [2.9005, 2.9005, 4.210336], [2.9005, 0.0, 2.105168], [0.0, 2.9005, 2.105168], [2.9005, 0.0, 6.315504], [0.0, 2.9005, 6.315504]]}, "structure_after_relaxing_A": {"symbols": ["O", "O", "O", "O", "O", "O", "O", "O", "O", "O", "O", "O", "Zr", "Zr", "Zr", "Zr", "Ba", "Pb", "Ba", "Pb"], "cell": [[5.801, 0.0, 0.0], [0.0, 5.801, 0.0], [0.0, 0.0, 8.482156]], "positions": [[1.255549, 1.64496, 8.243868], [4.146176, 1.245663, 1.3e-05], [1.654824, 4.555337, 8.482143], [4.545451, 4.15604, 0.238288], [0.134189, 0.250965, 2.120539], [2.64946, 2.766312, 2.120539], [1.255549, 1.64496, 4.479366], [4.146176, 1.245663, 4.241065], [1.654824, 4.555337, 4.241091], [4.545451, 4.15604, 4.00279], [5.666811, -0.250965, 6.361617], [3.15154, 3.034688, 6.361617], [0.0, -0.0, -0.0], [2.9005, 2.9005, -0.0], [0.0, -0.0, 4.241078], [2.9005, 2.9005, 4.241078], [2.956982, -0.056502, 2.120539], [0.133663, 2.766794, 2.120539], [2.844018, 0.056502, 6.361617], [-0.133663, 3.034206, 6.361617]]}}], "superlattice": {"thicknesses_A": {"Ba₀.₅Pb₀.₅ZrO₃": 23.3, "BaZr₀.₇₅Hf₀.₂₅O₃": 27.7}, "atoms_held": [1, 3, 6, 8, 11, 14, 17, 20, 23, 26, 29, 31, 34, 36, 39, 42, 45, 48, 51, 53, 56, 59, 63, 66, 70, 73, 76, 79, 82, 85, 89, 92, 95, 98, 102, 105, 108, 111, 115, 118], "structure_before_relaxing_A": {"symbols": ["O", "O", "O", "O", "O", "O", "O", "O", "O", "O", "O", "O", "O", "O", "O", "O", "O", "O", "O", "O", "O", "O", "O", "O", "O", "O", "O", "O", "O", "O", "O", "O", "O", "Zr", "Zr", "Zr", "Zr", "Zr", "Zr", "Zr", "Zr", "Zr", "Zr", "Zr", "Ba", "Ba", "Ba", "Pb", "Pb", "Pb", "Ba", "Ba", "Pb", "Pb", "Pb", "O", "O", "O", "O", "O", "O", "O", "O", "O", "O", "O", "O", "O", "O", "O", "O", "O", "O", "O", "O", "O", "O", "O", "O", "O", "O", "O", "O", "O", "O", "O", "O", "O", "O", "O", "O", "O", "O", "O", "Zr", "Zr", "Zr", "Zr", "Zr", "Zr", "Zr", "Zr", "Zr", "Zr", "Hf", "Hf", "Hf", "Ba", "Ba", "Ba", "Ba", "Ba", "Ba", "Ba", "Ba", "Ba", "Ba", "Ba", "Ba", "Ba"], "cell": [[5.801, 0.0, 0.0], [0.0, 5.801, 0.0], [-0.000133, 0.000507, 51.023609]], "positions": [[1.255416, 1.645467, 50.785321], [1.255549, 1.64496, 8.243868], [1.255549, 1.64496, 16.726024], [4.146176, 1.245663, 8.482169], [4.146176, 1.245663, 16.964325], [1.654691, 4.555844, 51.023596], [1.654824, 4.555337, 8.482143], [1.654824, 4.555337, 16.964299], [4.545451, 4.15604, 8.720444], [4.545451, 4.15604, 17.2026], [0.134189, 0.250965, 2.120539], [0.134189, 0.250965, 10.602695], [0.134189, 0.250965, 19.084851], [2.64946, 2.766312, 2.120539], [2.64946, 2.766312, 10.602695], [2.64946, 2.766312, 19.084851], [1.255549, 1.64496, 4.479366], [1.255549, 1.64496, 12.961522], [1.255549, 1.64496, 21.443678], [4.146176, 1.245663, 4.241065], [4.146176, 1.245663, 12.723221], [4.146176, 1.245663, 21.205377], [1.654824, 4.555337, 4.241091], [1.654824, 4.555337, 12.723247], [1.654824, 4.555337, 21.205403], [4.545451, 4.15604, 4.00279], [4.545451, 4.15604, 12.484946], [4.545451, 4.15604, 20.967102], [5.666811, 5.550035, 6.361617], [5.666811, 5.550035, 14.843773], [3.15154, 3.034688, 6.361617], [3.15154, 3.034688, 14.843773], [3.15154, 3.034688, 23.325929], [-0.0, -0.0, -0.0], [-0.0, 5.801, 8.482156], [-0.0, 5.801, 16.964312], [2.9005, 2.9005, 8.482156], [2.9005, 2.9005, 16.964312], [-0.0, 5.801, 4.241078], [-0.0, 5.801, 12.723234], [-0.0, 5.801, 21.20539], [2.9005, 2.9005, 4.241078], [2.9005, 2.9005, 12.723234], [2.9005, 2.9005, 21.20539], [2.956982, 5.744498, 2.120539], [2.956982, 5.744498, 10.602695], [2.956982, 5.744498, 19.084851], [0.133663, 2.766794, 2.120539], [0.133663, 2.766794, 10.602695], [0.133663, 2.766794, 19.084851], [2.844018, 0.056502, 6.361617], [2.844018, 0.056502, 14.843773], [5.667337, 3.034206, 6.361617], [5.667337, 3.034206, 14.843773], [5.667337, 3.034206, 23.325929], [1.266468, 1.635134, 25.456834], [1.266428, 1.63529, 33.979197], [1.266386, 1.635446, 42.50156], [4.165898, 1.266522, 25.456239], [4.165857, 1.266678, 33.978602], [4.165816, 1.266834, 42.500965], [4.165775, 1.26699, 51.023328], [1.635082, 4.534556, 25.456801], [1.635041, 4.534712, 33.979164], [1.635, 4.534868, 42.501527], [4.53451, 4.165944, 25.456206], [4.53447, 4.1661, 33.978569], [4.534428, 4.166256, 42.500932], [4.534388, 4.166412, 51.023295], [5.800591, 5.801063, 27.587384], [5.80055, 5.801219, 36.109747], [5.800508, 5.801375, 44.63211], [2.900854, 2.9006, 27.598163], [2.900813, 2.900756, 36.120526], [2.900772, 2.900912, 44.642889], [1.603008, 1.307502, 29.717383], [1.602968, 1.307658, 38.239746], [1.602926, 1.307814, 46.762109], [4.493584, 1.603155, 29.717973], [4.493543, 1.603311, 38.240336], [4.493502, 1.603467, 46.762699], [1.307354, 4.198079, 29.71743], [1.307312, 4.198235, 38.239793], [1.307272, 4.198391, 46.762156], [4.19793, 4.493733, 29.71802], [4.19789, 4.493889, 38.240383], [4.197848, 4.494045, 46.762746], [0.000389, 5.801015, 23.325656], [0.000348, 5.801171, 31.848019], [0.000307, 5.801327, 40.370382], [0.000266, 5.801483, 48.892745], [2.900084, 2.900634, 31.83724], [2.900044, 2.90079, 40.359603], [2.900003, 2.900946, 48.881966], [-1e-05, 5.801039, 25.45652], [-5.1e-05, 5.801195, 33.978883], [-9.2e-05, 5.801351, 42.501246], [2.90049, 2.900539, 25.45652], [2.900448, 2.900695, 33.978883], [2.900408, 2.900851, 42.501246], [2.9005, 2.9005, 0.0], [-3e-05, 5.801117, 29.717701], [-7.1e-05, 5.801273, 38.240064], [-0.000112, 5.801429, 46.762427], [2.90047, 2.900617, 29.717701], [2.900429, 2.900773, 38.240064], [2.900388, 2.900929, 46.762427], [2.900481, 5.801094, 27.59575], [2.90044, 5.80125, 36.118113], [2.900398, 5.801406, 44.640476], [-1.5e-05, 2.900578, 27.595739], [-5.6e-05, 2.900734, 36.118102], [-9.7e-05, 2.90089, 44.640465], [2.9005, 5.800985, 23.31729], [2.900459, 5.801141, 31.839653], [2.900418, 5.801297, 40.362016], [2.900377, 5.801453, 48.884379], [-4.7e-05, 2.900656, 31.839664], [-8.8e-05, 2.900812, 40.362027], [5.800872, 2.900968, 48.88439]]}, "structure_after_relaxing_A": {"symbols": ["O", "O", "O", "O", "O", "O", "O", "O", "O", "O", "O", "O", "O", "O", "O", "O", "O", "O", "O", "O", "O", "O", "O", "O", "O", "O", "O", "O", "O", "O", "O", "O", "O", "Zr", "Zr", "Zr", "Zr", "Zr", "Zr", "Zr", "Zr", "Zr", "Zr", "Zr", "Ba", "Ba", "Ba", "Pb", "Pb", "Pb", "Ba", "Ba", "Pb", "Pb", "Pb", "O", "O", "O", "O", "O", "O", "O", "O", "O", "O", "O", "O", "O", "O", "O", "O", "O", "O", "O", "O", "O", "O", "O", "O", "O", "O", "O", "O", "O", "O", "O", "O", "O", "O", "O", "O", "O", "O", "O", "Zr", "Zr", "Zr", "Zr", "Zr", "Zr", "Zr", "Zr", "Zr", "Zr", "Hf", "Hf", "Hf", "Ba", "Ba", "Ba", "Ba", "Ba", "Ba", "Ba", "Ba", "Ba", "Ba", "Ba", "Ba", "Ba"], "cell": [[5.801, 0.0, 0.0], [0.0, 5.801, 0.0], [-0.000133, 0.000507, 51.023609]], "positions": [[1.236272, 1.664867, 50.951433], [1.255549, 1.64496, 8.243868], [1.25415, 1.646721, 16.740516], [4.146176, 1.245663, 8.482169], [4.14387, 1.245373, 16.962875], [1.643897, 4.548399, 50.968799], [1.654824, 4.555337, 8.482143], [1.656526, 4.559032, 16.960958], [4.545451, 4.15604, 8.720444], [4.546774, 4.154867, 17.195405], [0.100963, 0.227334, 2.121521], [0.134189, 0.250965, 10.602695], [0.116646, 0.23757, 19.084944], [2.675459, 2.799022, 2.118549], [2.64946, 2.766312, 10.602695], [2.662698, 2.785146, 19.086021], [1.233043, 1.668353, 4.425467], [1.255549, 1.64496, 12.961522], [1.252656, 1.647996, 21.389099], [4.132492, 1.234812, 4.23834], [4.146176, 1.245663, 12.723221], [4.133616, 1.231118, 21.211125], [1.666525, 4.569743, 4.237405], [1.654824, 4.555337, 12.723247], [1.672775, 4.570923, 21.212776], [4.544998, 4.157242, 4.05231], [4.545451, 4.15604, 12.484946], [4.571201, 4.13145, 21.029975], [5.680194, 5.561714, 6.362377], [5.666811, 5.550035, 14.843773], [3.13993, 3.021655, 6.361825], [3.15154, 3.034688, 14.843773], [3.126268, 3.00047, 23.331962], [0.014233, -0.016919, -0.010614], [0.0, 5.801, 8.482156], [-0.002365, 5.79886, 16.962849], [2.9005, 2.9005, 8.482156], [2.901711, 2.902705, 16.962967], [-0.002759, 5.78846, 4.243974], [0.0, 5.801, 12.723234], [0.00207, 5.812314, 21.206341], [2.913978, 2.903798, 4.242223], [2.9005, 2.9005, 12.723234], [2.886945, 2.898089, 21.206713], [2.961581, 5.740042, 2.102463], [2.956982, 5.744498, 10.602695], [2.953826, 5.746345, 19.086299], [0.206326, 2.694651, 2.121984], [0.133663, 2.766794, 10.602695], [0.137123, 2.758531, 19.093205], [2.845756, 0.054734, 6.360636], [2.844018, 0.056502, 14.843773], [5.66932, 3.031966, 6.353153], [5.667337, 3.034206, 14.843773], [5.589916, 3.105012, 23.323575], [1.289, 1.612152, 25.348027], [1.266428, 1.63529, 33.979197], [1.264928, 1.636803, 42.494552], [4.157184, 1.25395, 25.508014], [4.165857, 1.266678, 33.978602], [4.165502, 1.267675, 42.499334], [4.153792, 1.258851, 50.968686], [1.648203, 4.545168, 25.505517], [1.635041, 4.534712, 33.979164], [1.634112, 4.535219, 42.499482], [4.563618, 4.1382, 25.524085], [4.53447, 4.1661, 33.978569], [4.532226, 4.168451, 42.504806], [4.51029, 4.190632, 51.127398], [5.825298, 5.827946, 27.587904], [5.80055, 5.801219, 36.109747], [5.809236, 5.809398, 44.628916], [2.872993, 2.879061, 27.601095], [2.900813, 2.900756, 36.120526], [2.892245, 2.892437, 44.638504], [1.601248, 1.308881, 29.742401], [1.602968, 1.307658, 38.239746], [1.592681, 1.317894, 46.778859], [4.489183, 1.59733, 29.721214], [4.493543, 1.603311, 38.240336], [4.487099, 1.598657, 46.754328], [1.312653, 4.201967, 29.722642], [1.307312, 4.198235, 38.239793], [1.311923, 4.204838, 46.755593], [4.207307, 4.483894, 29.70119], [4.19789, 4.493889, 38.240383], [4.200155, 4.491746, 46.732056], [-0.101957, 5.57759, 23.328715], [-0.006157, 5.796481, 31.849098], [0.000307, 5.801327, 40.370382], [-0.025094, 5.773788, 48.888919], [2.905696, 2.906644, 31.838954], [2.900044, 2.90079, 40.359603], [2.927293, 2.924457, 48.87472], [-0.013503, 5.817194, 25.461282], [-5.1e-05, 5.801195, 33.978883], [7.8e-05, 5.802517, 42.499352], [2.883896, 2.914482, 25.468532], [2.900448, 2.900695, 33.978883], [2.899101, 2.9006, 42.499005], [2.91645, 2.885671, -0.01628], [0.002568, 5.801687, 29.719236], [-7.1e-05, 5.801273, 38.240064], [-0.00282, 5.8006, 46.75684], [2.899367, 2.897304, 29.722164], [2.900429, 2.900773, 38.240064], [2.900937, 2.903412, 46.754892], [2.901785, 5.798273, 27.611409], [2.90044, 5.80125, 36.118113], [2.89862, 5.803082, 44.63612], [-0.00083, 2.899743, 27.591615], [-5.6e-05, 2.900734, 36.118102], [-0.001539, 2.902201, 44.637931], [2.840384, 5.860311, 23.349261], [2.902724, 5.798638, 31.841099], [2.900418, 5.801297, 40.362016], [2.899308, 5.802237, 48.864377], [0.000743, 2.899543, 31.839447], [-8.8e-05, 2.900812, 40.362027], [5.80049, 2.900316, 48.884224]]}}, "run_times": ["r²SCAN relaxation of a strained layer in the DFT code, 4 runs (20 atoms): 38 to 118 s each on 16 vCPUs (AMD EPYC, Intel Xeon).", "r²SCAN bands and permittivity of a strained layer in the DFT code, 2 runs (20 atoms): 58 to 522 s each on 16 vCPUs (AMD EPYC, Intel Xeon).", "r²SCAN, HSE06, dielectric-dependent hybrid and spin–orbit levels of a strained layer in the DFT code, 2 runs (20 atoms): 155 to 324 s each on 16 vCPUs (AMD EPYC, Intel Xeon).", "r²SCAN relaxation of the superlattice (120 atoms): 377 s on 16 vCPUs (Intel Xeon)."]}